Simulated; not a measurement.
{"formula": "Pb3(B3O7)(NO3)", "space_group": "Pnma", "property": "an insulator's quasiparticle gap, as photoemission measures it", "method": {"name": "G₀W₀, starting from the crystal as relaxed in r²SCAN", "program": "dft", "settings": {"start": "HSE06"}, "as_run": ["G₀W₀ from HSE06, by the DFT code, on the structure that r²SCAN relaxed in the DFT code, with the screening's full dependence on frequency and without spin–orbit coupling or phonons."], "by_quantity": ["band gap, least direct gap: G₀W₀ from HSE06"], "in_general": "One step of many-body perturbation theory corrects a starting functional's band edges for screened exchange and correlation. Excitons, phonons and spin–orbit coupling, which usually lower absorption edges, are left out. Started from r²SCAN it averaged 0.1 eV above 24 simple solids' measured gaps, and started from HSE06 0.3, scattering by 0.2. From r²SCAN, shallow filled d levels left gaps too narrow, by 1.4 eV in CuCl and 0.5 in ZnO, probably partly because our basis is incomplete. The DFT code calculates the quasiparticle levels. Our own scripts extrapolate them in plane waves and k-points, interpolate the corrections onto the crystal's denser bands, and for heavy atoms may estimate spin–orbit coupling from its effect in r²SCAN."}, "notes": ["G₀W₀ from HSE06, by the DFT code, on the structure that r²SCAN relaxed in the DFT code, with the screening's full dependence on frequency and without spin–orbit coupling or phonons."], "structure": {"cell": {"a": 10.392, "b": 7.987, "c": 11.162}, "sites": [["Pb", "4c", 0.2248, 0.25, 0.0387], ["Pb", "8d", 0.0802, 0.5206, 0.768], ["B", "4c", 0.1581, 0.25, 0.3046], ["B", "8d", 0.1243, 0.0982, 0.4969], ["N", "4c", 0.3863, 0.25, 0.5866], ["O", "4c", 0.0512, 0.25, 0.218], ["O", "4c", 0.1055, 0.25, 0.5559], ["O", "4c", 0.2801, 0.25, 0.2377], ["O", "4c", 0.3712, 0.25, 0.6977], ["O", "8d", 0.1038, 0.6137, 0.0308], ["O", "8d", 0.1216, 0.5448, 0.5628], ["O", "8d", 0.1519, 0.0958, 0.3772]], "relaxed_in": "r²SCAN", "starting_structure": "a measured one from the Crystallography Open Database"}, "values": {"band_gap_by_G₀W₀_from_HSE06_in_eV": 6.06, "least_direct_gap_by_G₀W₀_from_HSE06_in_eV": 6.06, "excess_of_the_least_direct_gap_over_the_band_gap_by_G₀W₀_from_HSE06_in_eV": 0}, "notes_on_the_results": {"notes": ["Band gap by G₀W₀: 6.06 eV, direct, at Γ. Other k-points, in another valley or along a flat band, lie so near an edge in energy that whether the gap is direct is too close to tell. Taken at face value, the valence band is 0.03 eV lower at the zone-boundary point k = (0, 0.5, 0.5) than at Γ, and the conduction band is 0.04 eV higher at the zone-boundary point k = (0, 0, 0.5) than at Γ. In r²SCAN the conduction-band bottom is at the zone-boundary point k = (0.5, 0, 0.5), where G₀W₀'s band is too near its own bottom to tell which is lower. Here k is in the reciprocal axes of the conventional cell.", "In HSE06, G₀W₀'s two edge states lie 4.51 eV apart. With bare exact exchange in place of HSE06's exchange and correlation they would lie 11.5 eV apart, so screening takes back 5.5 eV. The quasiparticles' weights Z are 0.81 at the top and 0.84 at the bottom.", "Convergence: 8 k-points, with the screening and the empty bands cut off at 100 eV, give an unconverged 5.66 eV. Extrapolating the mesh, from 4 and 8 points, changes that by −0.01 eV. Extrapolating the basis, by runs with harder PAW files and cutoffs of up to 260 eV on a coarser mesh, from r²SCAN, and by a remainder that is fitted to higher cutoffs in small cells, changes it by +0.41 eV. The numerical error is about ±0.09 eV, mostly from the basis.", "Spin–orbit coupling narrows r²SCAN's gap by 0.12 eV."], "on_the_method": {"caveats": ["The numerical error is about ±0.09 eV, mostly from the basis."], "uncertainty_of_the_calculation": {"band gap": "0.09 eV"}}}, "run_times": {"this_calculation": ["G₀W₀@HSE06 quasiparticle energies with their ground state, 2 runs (68 atoms, 2,336 bands, 100 eV screening cutoff): 2.9 min (4 k-points) and 3.4 min (8 k-points) on 60 vCPUs (AMD EPYC).", "G₀W₀@r²SCAN quasiparticle energies with their ground state, 2 runs (68 atoms, 1 k-point): 42 s (2,336 bands, 100 eV screening cutoff) and 50 s (2,543 bands, 105 eV screening cutoff) on 16 vCPUs.", "G₀W₀@r²SCAN quasiparticle energies with their ground state, 2 runs (68 atoms, 1 k-point): 93 s (4,739 bands, 165 eV screening cutoff) and 5.1 min (9,099 bands, 260 eV screening cutoff) on 60 vCPUs (AMD EPYC).", "r²SCAN single point with band energies (68 atoms, 12 k-points, bands at 1 k-point): 16 s on 16 vCPUs (Intel Xeon).", "r²SCAN+SOC single point with band energies (68 atoms, 12 k-points, with a search for the band edges over many further k-points): 75 s on 16 vCPUs (AMD EPYC).", "Together these used 14 vCPU-hours."]}}